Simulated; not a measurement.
{"formula": "Au2AgGa", "space_group": "P4/mmm", "property": "electric field gradients and quadrupole couplings", "method": {"name": "r²SCAN", "program": "dft", "known_error": "These runs use's own PAW data, which differ from the ground state's."}, "notes": ["The gradients are for atoms at rest. Vzz is the tensor's principal value of largest size. A coupling is the size of eQVzz/h, for the isotope's tabulated quadrupole moment Q (Stone, IAEA, INDC(NDS)-0833, 2021).", "Spin–orbit coupling is left out, which can move the gradients at and beside Au. In our tests it moved some heavy elements' by next to nothing, and Bi's in Bi₂Se₃ by over half."], "caution": "Some of these results are doubtful; see the notes after them.", "structure": {"cell": {"a": 4.5, "c": 3.376}, "sites": [["Au", "2e", 0, 0.5, 0.5], ["Ag", "1a", 0, 0, 0], ["Ga", "1c", 0.5, 0.5, 0]], "relaxed_in": "r²SCAN", "starting_structure": "a calculated one from the Alexandria database"}, "values": {"sites": {"Au": {"Vzz_1e21_V_per_m2": -9.59, "asymmetry": 0.16, "Vzz_axis": "at right angles to c", "isotope": "197Au", "quadrupole_coupling_size_MHz": 127, "highest_NQR_line_MHz": 63.7}, "Ag": {"Vzz_1e21_V_per_m2": -2.55, "asymmetry": 0.0}, "Ga": {"Vzz_1e21_V_per_m2": 1.51, "asymmetry": 0.0, "isotope": "69Ga", "quadrupole_coupling_size_MHz": 6.25, "highest_NQR_line_MHz": 3.12}}}, "ground_state": {"method": "r²SCAN", "program": "dft", "energy_above_hull_meV_per_atom": 86, "magnetic_order": "none"}, "notes_on_the_results": {"notes": ["By Löwdin's projections in the DFT code, Au's d orbitals hold 9.71 electrons, and dxy + dx²−y² − (dxz + dyz)/2 − dz² is −0.07, with z along the axis of Vzz. These counts move charge from anions to cations, so they compare only between sites with like neighbours, and to about 0.03 electron. A positive imbalance makes Vzz more positive, but uneven p orbitals, which aren't counted, often outweigh it.", "The gradient at Au is less sure than the known error says. Those of linear gold(I) were 11 to 38% too small, and those of square-planar gold(III) up to 1.9 mm/s off, most of all where the measured one is near zero.", "At Ag and Ga, a coarser mesh of k-points may change the gradient by up to a quarter, or by 0.04 × 10²¹ V/m² where it is small."]}, "run_times": {"this_property": ["r²SCAN single point with electric field gradients (4 atoms, 14,994 k-points): 48 s on 4 vCPUs (Intel Xeon).", "r²SCAN single point with electric field gradients on a coarser k-mesh as a check (4 atoms, 5,508 k-points): 35 s on 4 vCPUs (Intel Xeon).", "r²SCAN single point (4 atoms, 3,042 k-points): 24 s on 4 vCPUs (Intel Xeon).", "Together these used 7.1 vCPU-minutes."]}}